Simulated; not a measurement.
{"formula": "Mg3Ni7B2", "space_group": "R-3m", "property": "plasma frequency and Fermi velocity", "method": {"name": "r²SCAN", "program": "The DFT code and BoltzTraP2 26.3.1", "known_error": "In our tests on 28 metals, its plasma frequencies missed the measured ones by 13% in the median and were mostly too high, most of all in the magnets Fe and FeSn, at 1.7 and 2.6 times the measured."}, "notes": ["BoltzTraP2 interpolated the bands from 1175 irreducible k-points. The sums over the Fermi surface are at 300 K, without spin–orbit coupling. The plasma frequency is Drude's, unscreened. All electrons are taken to have one mean free path λ, which isn't calculated. Correlations that make electrons heavier are left out."], "values": {"plasma_frequency_eV": 3.19, "rms_fermi_velocity_1e5_m_per_s": 3.27, "resistivity_times_mean_free_path_1e-16_ohm_m2": 18.1, "lowest_plasma_frequency_eV": 2.91, "highest_plasma_frequency_eV": 3.68, "resistivity_times_mean_free_path_along_best_axis_1e-16_ohm_m2": 14.4, "resistivity_times_mean_free_path_along_worst_axis_1e-16_ohm_m2": 20.7}, "structure": {"cell": {"a": 4.881, "c": 20.262}, "sites": [["Mg", "3a", 0, 0, 0], ["Mg", "6c", 0, 0, 0.1438], ["Ni", "3b", 0, 0, 0.5], ["Ni", "18h", 0.1659, 0.8341, 0.4017], ["B", "6c", 0, 0, 0.3332]], "relaxed_in": "r²SCAN", "starting_structure": "a calculated one, made by putting other elements into a structure from the Materials Project or the Crystallography Open Database and relaxing it with the learned potential PET-OMat"}, "ground_state": {"method": "r²SCAN", "program": "dft", "energy_above_hull_meV_per_atom": 0, "magnetic_order": "none"}, "notes_on_the_results": {"notes": ["The plasma frequency is 2.91 eV in the ab plane and 3.68 along c, with a root mean square of 3.19. On their own k-mesh, these sums have 0.42 states per eV and atom at the Fermi level.", "The resistivity times λ is 20.7 × 10⁻¹⁶ Ω m² in the ab plane and 14.4 along c, with a harmonic mean of 18.1."]}, "run_times": {"this_property": ["r²SCAN single point with band energies (12 atoms, 320 k-points, bands at 72 k-points): 17 s on 4 vCPUs (AMD EPYC).", "r²SCAN single point with band energies, 7 runs (12 atoms, 320 k-points): from 10 s (bands at 168 k-points) to 20 s (bands at 320 k-points) on 16 vCPUs (AMD EPYC), summing to 1.9 min.", "BoltzTraP2, band interpolation and Boltzmann transport, 4 runs (12 atoms, 8 bands): from 7 s (72 irreducible k-points) to 19 s (1,175 irreducible k-points) on 4 vCPUs (AMD EPYC), summing to 44 s.", "Together these used 35 vCPU-minutes."]}}